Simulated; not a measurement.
{"formula": "Rb2AgVS4", "space_group": "Fddd", "property": "the gap and the moments in a hybrid functional", "method": {"name": "a hybrid functional, starting from the crystal as relaxed in r²SCAN+rVV10", "program": "dft", "settings": {"hybrid": "B3LYP"}, "run_in": "B3LYP", "as_run": ["The DFT code calculated the crystal as relaxed in r²SCAN+rVV10, with no atom moved, in B3LYP, which has 20% exact exchange at every range, with parameters fitted to molecules."], "in_general": "Bands and any moments are made self-consistent in the hybrid from the ground state's magnetic order, with atoms held and without spin–orbit coupling. The less a crystal screens, the more exact exchange it needs. In our tests against 125 nonmagnetic solids' measured gaps, HSE06 was mostly nearer where PBE0 gave under 5 eV, which averaged 0.5 too wide. PBE0 was nearer above. Beyond 6.5 eV both fell short. The DFT code gives the levels and the moments, and our own scripts find the band edges among them."}, "notes": ["The DFT code calculated the crystal as relaxed in r²SCAN+rVV10, with no atom moved, in B3LYP, which has 20% exact exchange at every range, with parameters fitted to molecules."], "structure": {"origin_choice": 2, "cell": {"a": 5.784, "b": 13.261, "c": 22.892}, "sites": [["Rb", "16g", 0.125, 0.125, 0.4439], ["Ag", "8a", 0.125, 0.125, 0.125], ["V", "8b", 0.125, 0.125, 0.625], ["S", "32h", 0.0796, 0.2773, 0.9309]], "relaxed_in": "r²SCAN+rVV10", "starting_structure": "a measured one from the Crystallography Open Database"}, "values": {"band_gap_by_B3LYP_in_eV": 2.73}, "notes_on_the_results": {"notes": ["Band gap (B3LYP): 2.73 eV, indirect, from a point near k = (0.49, 0, 0.01) to Γ. The least direct gap is 2.85 eV, at a point near k = (0.49, 0, 0.01). r²SCAN+rVV10's own gap is 1.57 eV, and its least direct gap is 1.68 eV. Here k is in the reciprocal axes of the conventional cell."]}, "run_times": {"this_calculation": ["B3LYP single point with band energies (16 atoms, 30 k-points, bands at 4 k-points): 39 s on 16 vCPUs (AMD EPYC)."]}}